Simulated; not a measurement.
{"formula": "Si", "space_group": "P6_3/mmc", "property": "point defect", "of": {"defect": "interstitial H"}, "method": {"name": "HSE06 supercell at one k-point, with the atoms held where r²SCAN left them after a search in PBEsol, and corrected for its size", "program": "VASP 6.6.1, with our DFT code for the band gap and the permittivities, and pydefect 0.10.1 for the correction", "known_error": "Hydrogen's levels were 0.09 eV from measured ones on average in eight semiconductors."}, "notes": ["Charges from +1 to −1 were calculated, in a supercell of 48 atoms whose images lie 9.9 Å apart. There, at one mean-value k-point, away from Γ, VASP relaxed eleven defect structures with PBEsol, and then, with r²SCAN, the best at each charge that the defect held. A relaxation stops, often at its first step in the second functional, once it is predicted to gain under 4 meV more in the first or 8 meV in the second, and that gain is counted. One that runs out of steps may have up to 50 meV left. The size correction (after Kumagai and Oba) uses a static permittivity of 11.4 to 12.3 by axis.", "Only the nearest neighbours are listed, so longer bonds may be left out."], "caution": "The crystal's structure or ground state is in some doubt; see the notes after the results.", "structure": {"cell": {"a": 3.833, "c": 6.341}, "sites": [["Si", "4f", "1/3", "2/3", 0.0631]], "relaxed_in": "r²SCAN", "starting_structure": "a calculated one from the Materials Project"}, "values": {"host_band_gap_eV": 0.97, "stable_charges": [1, -1], "transition_levels": [{"charges": "+1/-1", "above_valence_band_eV": 0.49, "below_conduction_band_eV": 0.49}]}, "ground_state": {"method": "r²SCAN", "program": "our DFT code", "energy_above_hull_meV_per_atom": 13, "magnetic_order": "none"}, "notes_on_the_results": {"notes": ["VASP then ran HSE06 on three of the defect's structures and on the perfect cell, with the atoms held. Those are the states that were stable in r²SCAN or might become so, and the hybrid hasn't tested any other charge. The valence-band top is the perfect cell's highest level, moved by r²SCAN's step from its k-point to the true top, and the gap of 1.0 eV is HSE06's by our DFT code.", "As the Fermi level rises through the gap, the defect's charge goes from +1 to −1. (+1/−1) lies 0.49 eV above the valence-band top and 0.49 eV below the conduction-band bottom. It takes more than one electron at once (negative U), and there the charge 0 lies 0.21 eV higher.", "Counting from the valence-band top, the study from r²SCAN's energies, in the same gap, has (+1/−1) at 0.51 eV.", "At a charge of +1, it has 2 Si at 1.58 Å. At a charge of −1, it has 1 Si at 1.73 Å.", "The remaining notes are on the crystal's structure and ground state.", "Another structure of this formula, a measured one (COD 4104917) in space group Fd-3m, lies 13 meV per atom below the crystal.", "At its size, the gap in r²SCAN is typically 20 to 40% too narrow, by our tests, and can be under half the real one."]}, "run_times": {"this_property": ["Our DFT code, r²SCAN single point (4 atoms, 144 k-points): 10 s on 4 vCPUs (Intel Xeon).", "Our DFT code, HSE06 single point with band energies (4 atoms, 245 k-points, bands at 2 k-points): 12 s on 16 vCPUs (AMD EPYC).", "Our DFT code, r²SCAN single point with band energies (4 atoms, 320 k-points, bands at 4 k-points): 13 s on 4 vCPUs (Intel Xeon).", "Our DFT code, r²SCAN DFPT Γ-point phonons, permittivity and Born charges with their ground state (4 atoms, 320 k-points, 1,568-point k-mesh for the density and further k-points of its own for the field's response): 2.9 min on 4 vCPUs (Intel Xeon).", "pydefect, finite-size charge corrections, 13 runs: 2 to 3 s each on 4 vCPUs, summing to 29 s.", "Its runs, timed or not, include those on the perfect crystal, and the semilocal search for the defect's structures."]}}